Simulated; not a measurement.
{"material": "amorphous W₆₅Si₂₉Al₆", "nominal_atomic_percent": {"Al": 6.0, "Si": 29.0, "W": 65.0}, "how_its_cells_were_made": "The learned potential PET-MAD-S 1.6 cooled 6 melts of about 100 atoms (starting temperature 2900 to 3100 K) at 32 to 34 K/ps, with its pressure corrected to DFT's, to 45% of their starting temperature, and then to 300 K in a few ps. VASP, in r²SCAN at one k-point, without spin, then relaxed each glass's atoms and volume at 0 K. So fast a quench leaves more disorder than a real glass has, and the composition may really crystallise or unmix.", "cells": 5, "density": {"method": "The volume that VASP's r²SCAN gave after the learned potential's quench.", "known_error": "Against 31 measured amorphous metals it was 3% high on average, and its root-mean-square error in a change was 9%.", "g_per_cm3": 14.1}, "resistivity": {"method": "Calculated by the Kubo–Greenwood formula, in r²SCAN without spin, by our plane-wave PAW DFT code, at 500 eV on a shifted 3×3×3 mesh. The formula's delta function is broadened to a half-width of 0.1 eV at 1/e of its height. The cells' conductivities are averaged over the axes and then over the cells. The structure is VASP's relaxed one, with no thermal motion, so the temperature enters only by the Fermi function. Spin–orbit coupling, localisation beyond the cell, and a real sample's impurities, voids and surfaces are left out.", "known_error": "It narrowly missed our bar on 93 measured amorphous metals with under 40% of Mn, Fe and Co. It was about 10% low on average, and the root-mean-square error of the logarithm was 26% (32% among films), against 53% for one constant. By a split made afterwards, the 71 that are based on transition metals give 21% against 28%, with 83% of clearly different pairs in the right order, where our bar is 85%. All ten that measure over 300 µΩ cm came out at 0.4 to 0.7 of that. Only one of the 93 held nitrogen, and none was a boride or phosphide of an early transition metal.", "numerical_tests": "In tests on other cells, a 4×4×4 mesh moved seven resistivities by −2 to +7%. In PBEsol, 200 atoms moved three glasses' by about 1%, and raised a better conductor's by 19%. Our own sum on VASP's matrix elements agreed within 3% in three cells, in r²SCAN and PBEsol.", "cautions": ["Some of these results are doubtful; see the notes after them."], "at_300_k_microohm_cm": 186.0, "its_standard_error_over_the_cells": 6.0, "by_cell_microohm_cm": {"1": 179.0, "2": 203.0, "3": 171.0, "4": 184.0, "5": 197.0}, "at_other_broadenings_microohm_cm": {"0.05 eV": 202.0, "0.2 eV": 175.0, "0.4 eV": 165.0}, "notes_on_the_results": {"cautions": ["In cell 3, Bragg reflections are stronger than in most of our glasses, and such partial order can lower the resistivity.", "In cells 1, 2, 4 and 5, the program found no broadening at which the conductivity is level at 300 K.", "Among the checked alloys that were calculated at 100 to 200 µΩ cm, one constant did as well as this method (22%), so a small difference from another such alloy may not be real."]}}, "thermal_conductivity": {"method": "The electrons' part is from the same Kubo–Greenwood sums, in r²SCAN without spin, by our plane-wave PAW DFT code. The vibrations' part is by the harmonic theory of Allen and Feldman, in r²SCAN without spin, by our plane-wave PAW DFT code. That relaxed the atoms of cells 1 and 2 again, and found the force constants by perturbation theory, at 500 eV and Γ with the levels smeared by 0.2 eV. They were interpolated to 4×4×4 wavevectors, and the theory's delta function was given a standard deviation of 0.51 to 0.52 meV. The structure is frozen at every temperature. Anharmonicity and the long free paths of sound waves are left out.", "known_error": "It failed our check on 17 totals from laboratories, with a root-mean-square error of the logarithm of 44%, against 42% for a guess from one resistivity for all. Without one paper's three Fe–Sn films, whose values are indirect, those are 27 and 39%. By a split made afterwards, the seven non-magnetic ones, all bulk glasses of Zr or Pd, give 9 and 15%, but are too few to judge by. The electrons' part has the resistivity's error. In five non-magnetic glasses the vibrations' part was 0.4 to 0.8 of what the measured total leaves after the Wiedemann–Franz law. Only room temperature was compared.", "total_at_300_k_w_per_m_k": 4.43, "electrons_part_at_300_k_w_per_m_k": 3.96, "their_lorenz_number_v2_per_k2": 2.45e-08, "vibrations_part_at_300_k_w_per_m_k": 0.48, "total_by_temperature_w_per_m_k": {"100 K": 1.71, "150 K": 2.41, "200 K": 3.08, "250 K": 3.76, "300 K": 4.43, "400 K": 5.81, "500 K": 7.22, "600 K": 8.66}}, "thermopower": {"method": "The same Kubo–Greenwood sums, in r²SCAN without spin, by our plane-wave PAW DFT code.", "known_error": "It isn't converged in the mesh or the broadening, and halving or doubling that flipped its sign in about a third of 270 alloys. In three papers' nine glasses, eight of them based on Ca or Ga, its sign was right, and its root-mean-square error was 4 µV/K, against 6 for guessing zero. It didn't follow their changes with composition.", "at_300_k_microvolt_per_k": -4.6, "its_standard_error_over_the_cells": 1.0, "at_other_broadenings_microvolt_per_k": {"0.05 eV": -3.4, "0.2 eV": -2.7}}, "density_of_states": {"method": "Our sums over the same levels, in r²SCAN without spin, by our plane-wave PAW DFT code, each broadened by exp(−x²/s²) with s = 0.15 eV, and counting both spins.", "known_error": "It wasn't checked against measurements. A measured Sommerfeld coefficient is larger than the bare one, by the electrons' coupling to vibrations and spins.", "at_the_fermi_level_per_ev_and_atom": 0.51, "bare_sommerfeld_coefficient_mj_per_k2_and_mole_of_atoms": 1.2, "by_depth_below_the_fermi_level_per_ev_and_atom": {"0.5 eV": 0.56, "1 eV": 0.62, "1.5 eV": 0.71, "2 eV": 0.79, "2.5 eV": 0.88, "3 eV": 0.92, "3.5 eV": 0.86, "4 eV": 0.74, "4.5 eV": 0.65, "5 eV": 0.54, "5.5 eV": 0.46, "6 eV": 0.4, "6.5 eV": 0.36, "7 eV": 0.29, "7.5 eV": 0.19, "8 eV": 0.09}}, "thermodynamics": {"method": "Our harmonic sums over the modes of cells 1 and 2, in r²SCAN without spin, by our plane-wave PAW DFT code, at constant volume and with no part for electrons or spins.", "known_error": "They weren't checked against measurements. They leave out anharmonicity, expansion, the glass transition and the configurational entropy.", "heat_capacity_j_per_g_k": {"100 K": 0.11, "150 K": 0.141, "200 K": 0.158, "250 K": 0.169, "300 K": 0.175, "400 K": 0.182, "500 K": 0.186, "600 K": 0.188}, "vibrational_entropy_at_300_k_j_per_k_and_mole_of_atoms": 31.7, "zero_point_energy_mev_per_atom": 37.4}, "notes_on_the_results": {"remarks": ["One melt gave no relaxation. The relaxation stalled."]}, "run_times": ["r²SCAN ground state and Kubo–Greenwood sums in our DFT code, 5 runs (100 atoms): 150 to 186 s each on 16 vCPUs (AMD EPYC).", "r²SCAN relaxation, perturbation theory and Allen–Feldman sums in our DFT code, 2 runs (100 atoms): 615 to 635 s each on 16 vCPUs (AMD EPYC)."]}